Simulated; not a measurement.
{"formula": "ZrGa3Al2", "space_group": "Cmmm", "property": "optical response and colour of a metal", "method": {"name": "r²SCAN", "program": "dft", "known_error": "In our tests on 21 metals, its reflectance near 633 nm missed the measured one by 4 percentage points in the median, but by 19 to 28 in copper, TiN and AuAl₂, and in an earlier test by 38 in VN."}, "notes": ["The spectrum is that of independent particles, without local fields or spin–orbit coupling. The free electrons' damping isn't calculated, but taken as 0.1 eV. The transitions between bands are smeared by 0.1 eV, and their lifetimes, which would smooth peaks and dips, are left out.", "A reflectance is a flat surface's at normal incidence, and the colour is that of its mirror reflection in daylight. They and ε are means over polarisations. The film is free-standing and has that mean ε, and the sunlight is AM1.5G. The sphere is far smaller than the wavelength, and a value for a range is a mean over photon energy. The dip is the lowest clear local minimum from 390 to 750 nm, and its place is only rough.", "The lowest plasmon is taken as the first energy at which ε₁ rises through zero with an ε₂ under 2, or under 5 if that zero is sharp. The strongest peak of energy loss can lie far higher. Over 8 eV ε₁ often grazes zero, so the plasmon can be many eV wide, and another zero could have counted. Its energy hasn't been tested against measurement."], "structure": {"cell": {"a": 4.009, "b": 13.027, "c": 3.887}, "sites": [["Zr", "2a", 0, 0, 0], ["Ga", "2c", 0.5, 0, 0.5], ["Ga", "4j", 0, 0.1727, 0.5], ["Al", "4i", 0, 0.3327, 0]], "relaxed_in": "r²SCAN", "starting_structure": "a calculated one from the Alexandria database"}, "values": {"unscreened_plasma_energy_of_free_electrons_eV": 5.61, "least_unscreened_plasma_energy_over_polarisations_eV": 4.99, "polarisation_of_plasmon_and_onset": "along b", "lowest_plasmon_eV": 15.26, "interband_onset_eV": null, "reflectance_percent": {"450 nm": 65, "550 nm": 60, "633 nm": 62, "650 nm": 63}, "permittivity_at_633_nm": {"ε1": -5.0, "ε2": 27}, "dip_in_reflectance": {"wavelength_nm": 570, "reflectance_percent": 59}, "interband_ε2": {"0.5 eV": 104, "0.75 eV": 61, "1 eV": 50, "1.25 eV": 54, "1.5 eV": 39, "2 eV": 27, "3 eV": 28, "5 eV": 8.1}, "plasmonic_quality_−ε1/ε2_at_633_nm": 0.18, "colour_CIELAB": {"L*": 82, "a*": 1, "b*": -4, "C*": 4}, "sunlight_absorbed_by_an_opaque_piece_percent": 32, "daylight_through_a_10_nm_film_percent": 14, "width_of_hyperbolic_range_eV": 0.0, "absorption_of_a_small_sphere_in_water_um2_per_um3": {"400 to 700 nm": 8.5, "700 to 1350 nm": 3.2}, "mean_interband_ε2_from_800_to_2500_nm": 58}, "ground_state": {"method": "r²SCAN", "program": "dft", "energy_above_hull_meV_per_atom": 131, "magnetic_order": "none"}, "notes_on_the_results": {"notes": ["The free electrons' plasma energy is 5.61 eV (5.6 along a, 6.2 along b and 5.0 along c). The plasmon is given for light polarised along b, where the crystal conducts best. With the transitions between bands, the lowest plasmon lies at 15.26 eV, where that polarisation's ε₁ rises through zero and ε₂, with the free electrons' part, is 0.15.", "For light polarised along b, the ε₂ of the transitions between bands is already over 1 at 0.3 eV, the lowest energy that is looked at, so no onset is given. A clear window, in which it stays under 1 just above the plasmon, is looked for only where the plasmon lies under 5 eV.", "At 633 nm, by axis, ε is 0.74 + 26i along a, −14 + 29i along b and −1.9 + 27i along c. Depending on the polarisation, it reflects 57% along a, 69% along b and 60% along c, a contrast of 12 points.", "The absorption of a small sphere of it in water has no strong, clear peak between 0.5 and 5 eV, but rises to 42 μm² per μm³ by 5 eV. The sphere's plasmon needs ε₁ near −3.5 and a small ε₂.", "From 1.93 eV to 2.61 eV, ε₁ is negative for one polarisation and positive for another, and that is the widest of several such stretches. But to count as hyperbolic it has to be larger in size than ε₂ in both, and no such range is 0.05 eV wide. Within that stretch it comes nearest at 2.24 eV, where ε is 3.1 + 29i along a, −8.0 + 27i along b and 7.9 + 31i along c."]}, "run_times": {"this_property": ["r²SCAN single point with independent-particle optics (6 atoms, 576 k-points, 288-point k-mesh for the optics, 66 bands, k·p interpolation between the k-points): 74 s on 4 vCPUs (Intel Xeon)."]}}